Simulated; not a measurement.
{"formula": "Zn2P4O12·8H2O", "space_group": "P-1", "property": "effective masses", "method": {"name": "r²SCAN without spin–orbit coupling or phonons, as the bare bands' conductivity masses, averaged over each edge's carriers at 300 K", "program": "The DFT code and BoltzTraP2 26.3.1", "known_error": "We have no test on bands as narrow as its holes', whose masses depend strongly on the functional, and whose real carriers often hop as small polarons, while in our tests the electrons' masses of 12 semiconductors were 8% off HSE06's."}, "notes": ["A carrier's mass is the harmonic mean over directions.", "The distance to the next band is the least at one k-point, among the states within 0.1 eV of the edge.", "A density-of-states mass gives the effective density of states at 300 K, and can lie under the conductivity mass where a band isn't parabolic.", "Values are capped at 50 mₑ. A heavier mass is only rough, and the interpolation's noise can make it far too light.", "Coordinates of k are in the reciprocal axes of the conventional cell.", "The remaining notes are on the crystal's structure and ground state.", "A real form can lie above another if it is made at high pressure or temperature. DFT can also misrank two forms, as r²SCAN puts rutile above anatase, and hcp Co above bcc.", "The gap in r²SCAN is typically 20 to 30% too narrow, by our tests."], "caution": "The crystal's structure or ground state is in some doubt; see the notes after the results.", "values": {"electron_mass_mₑ": 0.51, "electron_masses_by_direction_mₑ": {"at 17° from [1−10]": 0.5, "at 15° from c": 0.51, "at 26° from [111]": 0.53}, "electron_density_of_states_mass_mₑ": 0.51, "effective_density_of_conduction_states_at_300_K_per_cm3": 9e+18, "conduction_bottom_at": "Γ", "distance_to_the_next_conduction_band_eV": 2.25, "hole_mass_mₑ": 11, "hole_masses_by_direction_mₑ": {"at 5° from [111]": 5.1, "at 7° from [10−1]": 21, "at 21° from [1−10]": "over 50"}, "hole_density_of_states_mass_mₑ": 9.6, "effective_density_of_valence_states_at_300_K_per_cm3": 7.4e+20, "valence_top_at": "zone-boundary point k = (0.5, 0.5, −0.5)", "distance_to_the_next_valence_band_eV": 0.01}, "structure": {"cell": {"a": 7.066, "b": 7.121, "c": 8.619, "alpha": 101.37, "beta": 106.2, "gamma": 96.43}, "sites": [["Zn", "1a", 0, 0, 0], ["Zn", "1g", 0, 0.5, 0.5], ["H", "2i", 0.0228, 0.3553, 0.7778], ["H", "2i", 0.1685, 0.5441, 0.26], ["H", "2i", 0.1997, 0.7724, 0.8679], ["H", "2i", 0.2527, 0.324, 0.0216], ["H", "2i", 0.2702, 0.1704, 0.8721], ["H", "2i", 0.3323, 0.8756, 0.0542], ["H", "2i", 0.4213, 0.6519, 0.1801], ["H", "2i", 0.4867, 0.4788, 0.712], ["P", "2i", 0.2703, 0.175, 0.4157], ["P", "2i", 0.34, 0.9054, 0.6302], ["O", "2i", 0.0452, 0.5605, 0.2872], ["O", "2i", 0.1679, 0.1314, 0.2351], ["O", "2i", 0.1729, 0.2227, 0.9225], ["O", "2i", 0.1975, 0.8133, 0.9826], ["O", "2i", 0.2143, 0.985, 0.4796], ["O", "2i", 0.2026, 0.7487, 0.6566], ["O", "2i", 0.2429, 0.3515, 0.5275], ["O", "2i", 0.395, 0.5221, 0.1971], ["O", "2i", 0.4461, 0.0705, 0.7771], ["O", "2i", 0.5082, 0.1949, 0.4521]], "relaxed_in": "r²SCAN", "starting_structure": "a calculated one from the Materials Project"}, "ground_state": {"method": "r²SCAN", "program": "dft", "energy_above_hull_meV_per_atom": 22, "magnetic_order": "none"}, "notes_on_the_results": {"notes": ["Holes, whose edge lies at the zone-boundary point k = (0.5, 0.5, −0.5): 5.13 mₑ at 5° from [111], 20.6 at 7° from [10−1] and 52 at 21° from [1−10], with a harmonic mean of 11.4. Their density-of-states mass, with all bands and valleys, is 9.56 mₑ. At the edge's own wavevector, the next band lies 0.16 eV lower. Among the states within 0.1 eV of the edge, that vertical distance falls to about 0.01 eV.", "The remaining notes are on the crystal's structure and ground state.", "The crystal lies 22 meV per atom above another structure of this formula, one from the Materials Project in space group P2_1/c."]}, "run_times": {"this_property": ["r²SCAN single point with band energies, 5 runs (42 atoms, 36 k-points): from 19 s (bands at 74 k-points) to 32 s (bands at 320 k-points) on 16 vCPUs (AMD EPYC), summing to 2.3 min.", "BoltzTraP2, band interpolation and Boltzmann transport (42 atoms, 6 bands, 602 irreducible k-points): 6 s on 4 vCPUs (AMD EPYC).", "Together these used 37 vCPU-minutes."]}}